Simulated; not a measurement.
{"formula": "CaLaPdSi2", "space_group": "C2/m", "property": "plasma frequency and Fermi velocity", "method": {"name": "r²SCAN", "program": "The DFT code and BoltzTraP2 26.3.1", "known_error": "In our tests on 28 metals, its plasma frequencies missed the measured ones by 13% in the median and were mostly too high, most of all in the magnets Fe and FeSn, at 1.7 and 2.6 times the measured."}, "notes": ["BoltzTraP2 interpolated the bands from 707 irreducible k-points. The sums over the Fermi surface are at 300 K, without spin–orbit coupling. The plasma frequency is Drude's, unscreened. All electrons are taken to have one mean free path λ, which isn't calculated. Correlations that make electrons heavier are left out."], "structure": {"cell": {"a": 11.009, "b": 4.308, "c": 10.889, "beta": 117.06}, "sites": [["Ca", "4i", 0.0981, 0, 0.4006], ["La", "4i", 0.2899, 0, 0.8458], ["Pd", "4i", 0.4378, 0, 0.1849], ["Si", "4i", 0.041, 0, 0.9172], ["Si", "4i", 0.3951, 0, 0.3922]], "relaxed_in": "r²SCAN", "starting_structure": "a calculated one from the Open Quantum Materials Database"}, "values": {"plasma_frequency_eV": 2.65, "rms_fermi_velocity_1e5_m_per_s": 3.6, "resistivity_times_mean_free_path_1e-16_ohm_m2": 27.2, "lowest_plasma_frequency_eV": 2.06, "highest_plasma_frequency_eV": 3.23, "resistivity_times_mean_free_path_along_best_axis_1e-16_ohm_m2": 19.8, "resistivity_times_mean_free_path_along_worst_axis_1e-16_ohm_m2": 40.6}, "ground_state": {"method": "r²SCAN", "program": "dft", "energy_above_hull_meV_per_atom": 25, "magnetic_order": "none"}, "notes_on_the_results": {"notes": ["The plasma frequency is 3.23 eV along b, 2.52 at 4° from [10−1] and 2.06 at 3° from [101], with a root mean square of 2.65. On their own k-mesh, these sums have 0.48 states per eV and atom at the Fermi level.", "The resistivity times λ is 19.8 × 10⁻¹⁶ Ω m² along b, 28.5 along [10−1] and 40.6 along [101], with a harmonic mean of 27.2."]}, "run_times": {"this_property": ["r²SCAN single point with band energies, 5 runs (10 atoms, 240 k-points): from 9 s (bands at 112 k-points) to 26 s (bands at 707 k-points) on 16 vCPUs (AMD EPYC), summing to 99 s.", "BoltzTraP2, band interpolation and Boltzmann transport, 3 runs (10 atoms, 5 bands): from 2 s (112 irreducible k-points) to 5 s (707 irreducible k-points) on 4 vCPUs (AMD EPYC), summing to 10 s.", "Together these used 27 vCPU-minutes."]}}